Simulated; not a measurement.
{"formula": "BaPt2ZnAl", "space_group": "I-4m2", "property": "electric field gradients and quadrupole couplings", "method": {"name": "r²SCAN", "program": "dft", "known_error": "These runs use's own PAW data, which differ from the ground state's."}, "notes": ["The gradients are for atoms at rest. Vzz is the tensor's principal value of largest size. A coupling is the size of eQVzz/h, for the isotope's tabulated quadrupole moment Q (Stone, IAEA, INDC(NDS)-0833, 2021).", "Spin–orbit coupling is left out, which can move the gradients at and beside Pt. In our tests it moved some heavy elements' by next to nothing, and Bi's in Bi₂Se₃ by over half.", "We haven't compared a gradient at Pt with measurement, so the known error doesn't cover it."], "caution": "Some of these results are doubtful; see the notes after them.", "values": {"sites": {"Ba": {"Vzz_1e21_V_per_m2": 3.92, "asymmetry": 0.0, "isotope": "137Ba", "quadrupole_coupling_size_MHz": 22.4, "highest_NQR_line_MHz": 11.2}, "Pt": {"Vzz_1e21_V_per_m2": -13.4, "asymmetry": 0.24, "Vzz_axis": "along c"}, "Zn": {"Vzz_1e21_V_per_m2": 2.13, "asymmetry": 0.0, "isotope": "67Zn", "quadrupole_coupling_size_MHz": 6.28, "highest_NQR_line_MHz": 1.88}, "Al": {"Vzz_1e21_V_per_m2": -0.65, "asymmetry": 0.0, "isotope": "27Al", "quadrupole_coupling_size_MHz": 2.32, "highest_NQR_line_MHz": 0.696}}}, "structure": {"cell": {"a": 4.293, "c": 11.397}, "sites": [["Ba", "2a", 0, 0, 0], ["Pt", "4e", 0, 0, 0.3721], ["Zn", "2c", 0, 0.5, 0.25], ["Al", "2d", 0, 0.5, 0.75]], "relaxed_in": "r²SCAN", "starting_structure": "a calculated one from the Open Quantum Materials Database"}, "ground_state": {"method": "r²SCAN", "program": "dft", "energy_above_hull_meV_per_atom": 46, "magnetic_order": "none"}, "notes_on_the_results": {"notes": ["By Löwdin's projections in the DFT code, Pt's d orbitals hold 9.19 electrons, and dxy + dx²−y² − (dxz + dyz)/2 − dz² is +0.01, with z along the axis of Vzz. These counts move charge from anions to cations, so they compare only between sites with like neighbours, and to about 0.03 electron. A positive imbalance makes Vzz more positive, but uneven p orbitals, which aren't counted, often outweigh it.", "The gradient at Pt is what is left of large parts that cancel.", "At Ba, Zn and Al, a coarser mesh of k-points may change the gradient by up to a quarter, or by 0.04 × 10²¹ V/m² where it is small."]}, "run_times": {"this_property": ["r²SCAN single point with electric field gradients (5 atoms, 4,000 k-points): 21 s on 4 vCPUs (Intel Xeon).", "r²SCAN single point with electric field gradients on a coarser k-mesh as a check (5 atoms, 1,944 k-points): 38 s on 4 vCPUs (Intel Xeon).", "r²SCAN single point (5 atoms, 864 k-points): 20 s on 4 vCPUs (AMD EPYC).", "Together these used 5.3 vCPU-minutes."]}}